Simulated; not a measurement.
{"formula": "Sr2IrPtIn4", "space_group": "Amm2", "property": "relaxed structure and formation energy", "method": {"name": "r²SCAN", "program": "our DFT code", "known_error": "On alloys and other crystals with few anions or none in our tests, it missed measured formation enthalpies by 0.05 eV per atom and volumes by 1.5% on average. Its competing phases and elements may have used one too. Put on one zero, their energies agreed within 0.13 meV per atom in nine of ten, but about one magnetic run in fifty ended in another state."}, "notes": ["A learned potential took the relaxation's first steps, and DFT finished it. No distortion of lower symmetry was looked for, except any that an order of spins or orbitals brings, so the crystal may be unstable against one.", "The values with spin–orbit coupling rest on a further run, with no atom moved. All the others leave it out. In our tests on six compounds, our DFT code and VASP differed by 0.01 eV per atom on average in the coupling's effect on the formation energy.", "The hull is built from a list of measured and predicted phases of these elements, in the same method. Most of those were relaxed by a learned potential and then loosely by DFT, which in a few left the potential's cell as it was.", "In our tests the cohesive energies of 22 transition metals missed by 0.4 eV per atom on average, and a compound carries its elements' errors in proportion.", "The states at the Fermi level are averaged over about 0.1 eV.", "A label such as Sr1 counts that element's sites, in the structure's order.", "The formation energy is relative to fcc Sr (ferromagnetic in r²SCAN, unlike the real metal; the moments lower that metal by about 8 meV per Sr atom), fcc Ir, fcc Pt and tetragonal In.", "Our list of phases has no other structure of this formula, so none was compared."], "structure": {"cell": {"a": 7.989, "b": 4.446, "c": 11.006}, "sites": [["Sr", "2a", 0, 0, 0], ["Sr", "2b", 0.5, 0, 0.1201], ["Ir", "2a", 0, 0, 0.2788], ["Pt", "2b", 0.5, 0, 0.8401], ["In", "4c", 0.193, 0, 0.7157], ["In", "4c", 0.3011, 0, 0.4042]], "relaxed_in": "r²SCAN", "before_relaxation": {"source": "a calculated one from the Open Quantum Materials Database", "space_group": "Amm2", "cell": {"a": 8.046, "b": 4.467, "c": 10.976}, "sites": [["Sr", "2a", 0, 0, 0], ["Sr", "2b", 0.5, 0, 0.1249], ["Ir", "2a", 0, 0, 0.2812], ["Pt", "2b", 0.5, 0, 0.843], ["In", "4c", 0.1932, 0, 0.7146], ["In", "4c", 0.3005, 0, 0.4103]]}}, "values": {"formation_energy_eV_per_atom": -0.664, "energy_above_hull_meV_per_atom": 0, "cohesive_energy_eV_per_atom": 3.91, "band_gap_eV": 0.0, "states_at_fermi_level_per_eV_per_atom": 0.41, "unenhanced_sommerfeld_coefficient_mJ_per_K2_per_mol_of_atoms": 0.97, "density_g_per_cm3": 8.68, "volume_Å3_per_atom": 24.43, "magnetic_order": "none", "formation_energy_with_spin_orbit_eV_per_atom": -0.651, "band_gap_with_spin_orbit_eV": 0.0, "states_at_fermi_level_with_spin_orbit_per_eV_per_atom": 0.42, "dimensions_of_bonding": 3, "is_polar": true, "nearest_neighbours_Å": {"Ir–In": 2.77, "Pt–In": 2.81, "Sr–Ir": 3.07, "Sr–Pt": 3.08}, "neighbours": {"Sr1": "3 Ir (1 at 3.07 and 2 at 3.30 Å) and 10 In (4 at 3.44, 2 at 3.49 and 4 at 3.60 Å)", "Sr2": "3 Pt (1 at 3.08 and 2 at 3.29 Å) and 10 In (4 at 3.47, 2 at 3.51 and 4 at 3.62 Å)", "Ir": "6 In (2 at 2.77 and 4 at 2.79 Å) and 3 Sr (1 at 3.07 and 2 at 3.30 Å)", "Pt": "6 In (2 at 2.81 and 4 at 2.82 Å) and 3 Sr (1 at 3.08 and 2 at 3.29 Å)", "In1": "2 Ir at 2.79 Å, 1 Pt at 2.81 Å, 4 In (1 at 3.08, 2 at 3.16 and 1 at 3.54 Å) and 5 Sr (2 at 3.47, 1 at 3.49 and 2 at 3.60 Å)", "In2": "1 Ir at 2.77 Å, 2 Pt at 2.82 Å, 4 In (2 at 3.16, 1 at 3.18 and 1 at 3.54 Å) and 5 Sr (2 at 3.44, 1 at 3.51 and 2 at 3.62 Å)"}, "lowest_mixture_of_other_formulas": [{"formula": "SrIrIn2", "space_group": "Cmcm", "share_of_atoms": 0.5, "formation_energy_eV_per_atom": -0.525, "structure_is_from": "the Materials Project"}, {"formula": "SrPtIn2", "space_group": "Cmcm", "share_of_atoms": 0.5, "formation_energy_eV_per_atom": -0.8, "structure_is_from": "the Materials Project"}], "energy_above_that_mixture_meV_per_atom": -1}, "notes_on_the_results": {"notes": ["The relaxed crystal is itself among the listed phases, one from OQMD.", "No lower state came from starting with parallel or opposed spins."]}, "run_times": {"relaxation_and_ground_state": ["The learned potential PET-MAD, first guess at the structure, which DFT may not use (8 atoms): 15 s on 4 vCPUs (AMD EPYC).", "Our DFT code, r²SCAN single point, 5 runs (8 atoms): from 17 s (48 k-points, spin-polarised) to 39 s (480 k-points) on 4 vCPUs (AMD EPYC), summing to 2.1 min.", "Our DFT code, r²SCAN single point, 4 runs (16 atoms, 96 k-points, spin-polarised, light settings): 24 to 30 s each on 16 vCPUs (AMD EPYC), summing to 1.8 min.", "Our DFT code, r²SCAN relaxation, 2 runs (8 atoms, 5 steps): 16 s (240 k-points) and 27 s (480 k-points) on 16 vCPUs (AMD EPYC).", "Our DFT code, r²SCAN single point with band energies (8 atoms, 240 k-points, bands at 217 k-points): 22 s on 16 vCPUs (AMD EPYC).", "Our DFT code, r²SCAN single point with density of states (8 atoms, 108 k-points, 864-point k-mesh for the density of states): 15 s on 16 vCPUs (AMD EPYC).", "Our DFT code, r²SCAN+SOC single point with density of states (8 atoms, 108 k-points, 864-point k-mesh for the density of states): 54 s on 16 vCPUs (AMD EPYC).", "Together these used 74 vCPU-minutes."]}}